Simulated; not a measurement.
{"formula": "AgMnH2Cl8", "space_group": "C2/m", "property": "a calculation that gave no result", "of": {"calculation": "a fit to the energies of spin orders", "settings": {"transition": "Néel"}}, "method": {"name": "a fit to the energies of spin orders, for the crystal as relaxed in r²SCAN+U+rVV10 (U = 1.7 eV on Mn)", "program": "The DFT code for the ground state"}, "notes": ["The remaining notes are on the crystal's structure and ground state.", "r²SCAN+U+rVV10 can choose the wrong magnetic order, or give one to a crystal that really has none."], "caution": "The crystal's structure or ground state is in some doubt; see the notes after the results.", "structure": {"cell": {"a": 9.771, "b": 7.626, "c": 6.955, "beta": 91.43}, "sites": [["Ag", "2a", 0, 0, 0], ["Mn", "2c", 0, 0, 0.5], ["H", "4i", 0.2802, 0, 0.8002], ["Cl", "4i", 0.2325, 0, 0.5016], ["Cl", "4i", 0.2951, 0, 0.9891], ["Cl", "8j", 0.0025, 0.2144, 0.7317]], "relaxed_in": "r²SCAN+U+rVV10 (U = 1.7 eV on Mn)", "starting_structure": "a calculated one from the Alexandria database"}, "ground_state": {"method": "r²SCAN+U+rVV10", "program": "dft", "energy_above_hull_meV_per_atom": 32, "magnetic_order": "antiferromagnetic"}, "notes_on_the_results": {"notes": ["The calculation in r²SCAN+U+rVV10 (U = 1.7 eV on Mn) gave no ordering temperature. The couplings were to be fitted to the energies of collinear orders. 13 runs were made, in cells of up to 24 atoms, of which 10 are left out, for moments that changed their sizes or directions. The k-meshes have 45 to 48 points. That leaves too few to fix the couplings, so there are no values. Spins that turn over or change size with their order don't follow a Heisenberg model.", "The remaining notes are on the crystal's structure and ground state.", "The crystal's relaxation began in space group P-1 with 12 atoms in the primitive cell, and ended within 0.03 Å of the higher symmetry of space group C2/m.", "The crystal has moments on Ag, which has no U, and in our tests on such compounds the gap in r²SCAN+U+rVV10 was typically a third of HSE06's."]}, "run_times": {"this_calculation": ["r²SCAN+U+rVV10 single point, 13 runs (spin-polarised): from 14 s to 39 s (both of those: 24 atoms, 48 k-points) on 16 vCPUs, summing to 5.2 min."]}}